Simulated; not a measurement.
{"formula": "BaSiO3", "space_group": "R-3m", "property": "phonon spectrum", "method": {"name": "harmonic phonons by finite displacements in r²SCAN", "program": "The DFT code for the forces and phonopy 4.13 for the interpolation, with our own scripts for the force constants and sums", "known_error": "In our tests of r²SCAN on insulators without moments, the highest optical frequency at Γ, without any longitudinal shift, was typically 1.3% from the measured one (91 crystals) and the entropy at 298 K 1.2% (62), with nine in ten within about 6 and 4%, but one soft polar mode was 30% too low."}, "notes": ["The force constants are from frozen waves at 4 distinct wavevectors, on a superlattice that is at least 11 Å across.", "The LO–TO splitting is from Born charges and ε∞ found by perturbation theory with r²SCAN.", "The optical frequencies at Γ are without the shift of the longitudinal modes.", "The sums over the modes are given whether or not the crystal survives to each temperature, and leave out anharmonicity and thermal expansion.", "An instability between the calculated wavevectors could be missed, as could a weak one to a uniform strain.", "The Debye temperature is that of a Debye spectrum with the same mean frequency, and can lie far from the usual one, which rests on the sound waves.", "The dispersion's lines are in the reciprocal axes of the conventional cell, and run from Γ up to the wave that doubles the primitive cell. A point with * is interpolated, which is least sure for the lowest branches, and can make a real mode imaginary. At ζ = 0 the longitudinal modes have their shift for that direction.", "Wavevectors q are in the reciprocal axes of the conventional cell.", "The remaining notes are on the crystal's structure and ground state.", "A real form can lie above another if it is made at high pressure or temperature. DFT can also misrank two forms, as r²SCAN puts rutile above anatase, and hcp Co above bcc.", "The gap in r²SCAN is typically 20 to 30% too narrow, by our tests."], "structure": {"cell": {"a": 5.552, "c": 19.967}, "sites": [["Ba", "3a", 0, 0, 0], ["Ba", "6c", 0, 0, 0.2135], ["Si", "3b", 0, 0, 0.5], ["Si", "6c", 0, 0, 0.3806], ["O", "9e", 0.5, 0, 0], ["O", "18h", 0.1413, 0.8587, 0.5583]], "relaxed_in": "r²SCAN", "starting_structure": "a calculated one from the Materials Project"}, "values": {"has_imaginary_modes": false, "highest_frequency_cm-1": 813, "optical_frequencies_at_gamma_cm-1": [111, 121, 121, 123, 135, 135, 151, 151, 157, 202, 202, 258, 258, 267, 269, 307, 307, 367, 373, 373, 396, 403, 403, 411, 411, 445, 506, 554, 554, 555, 555, 599, 599, 600, 600, 634, 653, 653, 698, 759, 775, 802], "highest_longitudinal_frequency_at_gamma_cm-1": 813, "frequencies_at_zone_boundary_cm-1": {"q = (0, 0, 3/2)": [77, 77, 81, 81, 100, 121, 125, 143, 143, 147, 147, 207, 207, 220, 228, 228, 282, 319, 334, 337, 337, 355, 377, 377, 390, 390, 431, 431, 492, 506, 506, 566, 566, 594, 594, 610, 610, 668, 668, 680, 694, 718, 753, 779, 812], "q = (1/2, 0, 1/2)": [85, 95, 107, 111, 111, 113, 128, 133, 159, 174, 177, 214, 243, 251, 265, 300, 306, 318, 321, 328, 370, 376, 380, 389, 404, 414, 417, 430, 484, 492, 547, 551, 566, 593, 598, 600, 613, 629, 635, 654, 681, 751, 767, 772, 788], "q = (0, 1/2, 1)": [86, 104, 106, 106, 111, 120, 128, 143, 148, 164, 208, 224, 227, 250, 258, 283, 318, 321, 323, 344, 351, 358, 381, 382, 405, 408, 414, 440, 492, 516, 530, 541, 563, 593, 610, 612, 632, 633, 647, 669, 697, 733, 749, 768, 773]}, "dispersion_cm-1": {"(ζ, 0, 0)": {"ζ = 0": [0, 0, 0, 111, 121, 122, 123, 135, 135, 151, 157, 186, 202, 239, 258, 267, 269, 307, 307, 358, 367, 373, 377, 396, 403, 403, 411, 435, 445, 506, 554, 555, 555, 566, 599, 600, 600, 600, 634, 653, 698, 759, 775, 796, 802], "ζ = 3/4*": [83, 86, 99, 104, 106, 125, 135, 135, 137, 159, 210, 212, 222, 226, 251, 256, 261, 320, 336, 349, 350, 367, 377, 377, 395, 402, 429, 433, 493, 515, 524, 563, 572, 583, 593, 607, 608, 619, 660, 662, 691, 751, 759, 775, 792], "ζ = 3/2": [86, 104, 106, 106, 111, 120, 128, 143, 148, 164, 208, 224, 227, 250, 258, 283, 318, 321, 323, 344, 351, 358, 381, 382, 405, 408, 414, 440, 492, 516, 530, 541, 563, 593, 610, 612, 632, 633, 647, 669, 697, 733, 749, 768, 773]}, "(ζ, ζ, 0)": {"ζ = 0": [0, 0, 0, 111, 121, 122, 123, 135, 135, 151, 157, 186, 202, 239, 258, 267, 269, 307, 307, 358, 367, 373, 377, 396, 403, 403, 411, 435, 445, 506, 554, 555, 555, 566, 599, 600, 600, 600, 634, 653, 698, 759, 775, 796, 802], "ζ = 1/3*": [84, 100, 104, 107, 118, 125, 127, 130, 153, 193, 195, 233, 233, 261, 266, 290, 306, 310, 339, 343, 354, 368, 385, 386, 405, 413, 420, 424, 482, 496, 536, 560, 571, 590, 607, 607, 614, 623, 637, 682, 706, 739, 747, 765, 772], "ζ = 1/2": [86, 104, 106, 106, 111, 120, 128, 143, 148, 164, 208, 224, 227, 250, 258, 283, 318, 321, 323, 344, 351, 358, 381, 382, 405, 408, 414, 440, 492, 516, 530, 541, 563, 593, 610, 612, 632, 633, 647, 669, 697, 733, 749, 768, 773]}, "(0, 0, ζ)": {"ζ = 0": [0, 0, 0, 113, 121, 121, 123, 135, 135, 151, 151, 180, 202, 202, 258, 258, 267, 269, 307, 307, 367, 373, 373, 403, 403, 411, 411, 445, 506, 554, 554, 555, 555, 599, 599, 600, 600, 634, 653, 653, 698, 723, 760, 775, 813], "ζ = 3/4*": [44, 44, 86, 107, 107, 112, 125, 140, 140, 149, 149, 206, 206, 210, 234, 237, 237, 302, 334, 334, 362, 362, 362, 395, 395, 406, 429, 429, 497, 522, 522, 568, 568, 594, 594, 607, 607, 657, 661, 661, 698, 721, 756, 777, 813], "ζ = 3/2": [77, 77, 81, 81, 100, 121, 125, 143, 143, 147, 147, 207, 207, 220, 228, 228, 282, 319, 334, 337, 337, 355, 377, 377, 390, 390, 431, 431, 492, 506, 506, 566, 566, 594, 594, 610, 610, 668, 668, 680, 694, 718, 753, 779, 812]}}, "density_of_states": {"bin_width_cm-1": 50, "percent_of_modes": [0, 5, 15, 4, 8, 6, 8, 10, 8, 3, 4, 8, 9, 5, 2, 7, 0]}, "mean_frequency_cm-1": 395, "mean_frequency_by_element_cm-1": {"Ba": 125, "Si": 455, "O": 465}, "debye_temperature_of_the_mean_frequency_K": 758, "widest_gap_cm-1": 0, "zero_point_energy_meV_per_atom": 73.5, "vibrational_free_energy_meV_per_atom": {"50 K": 73, "100 K": 72, "200 K": 64, "298 K": 49, "600 K": -31, "1000 K": -191}, "vibrational_entropy_J_per_K_mol_atoms": {"50 K": 1.1, "100 K": 4.2, "200 K": 11.3, "298 K": 17.7, "600 K": 32.2, "1000 K": 44.2}, "isochoric_heat_capacity_J_per_K_mol_atoms": {"50 K": 2.6, "100 K": 6.9, "200 K": 13.9, "298 K": 18.1, "600 K": 22.8, "1000 K": 24.1}, "isochoric_specific_heat_at_298_K_J_per_g_K": 0.424, "mean_on_site_force_constant_N_per_m": {"Ba": 150, "Si": 408, "O": 233}, "rms_displacement_along_one_axis_at_298_K_Å": {"Ba": 0.068, "Si": 0.06, "O": 0.071}, "rms_displacement_along_one_axis_at_0_K_Å": {"Ba": 0.033, "Si": 0.042, "O": 0.053}, "rms_displacement_by_axis_at_298_K_Å": {"Ba": {"c": 0.074, "perpendicular to c": 0.064}, "Si": {"c": 0.053, "perpendicular to c": 0.064}, "O": {"c": 0.067, "perpendicular to c": 0.073}}}, "measured": ["Measured on BaSiO3 (P212121): heat capacity 90 J/(mol K) (298 K).", "Measured on BaSiO3 (P212121): heat capacity 18 J/(K·mol of atoms) (298 K).", "Measured on BaSiO3 (P212121): standard entropy 109.6 J/(mol K) (298 K, tabulated standard value).", "Measured on BaSiO3 (P212121): standard entropy 26.8 cal/(mol K) (298 K)."], "ground_state": {"method": "r²SCAN", "program": "dft", "energy_above_hull_meV_per_atom": 256, "magnetic_order": "none"}, "notes_on_the_results": {"notes": ["The zone's boundary is listed only where a wave doubles the cell. The softest mode there has 69% of its kinetic energy on Ba, 19% on O and 13% on Si, and moves the atoms mostly perpendicular to c. Ba moves furthest.", "The spectrum has no gap wider than 6 cm⁻¹.", "The remaining notes are on the crystal's structure and ground state.", "The crystal lies 256 meV per atom above another structure of this formula, one from the Materials Project in space group C2/c."]}, "run_times": {"this_property": ["r²SCAN single point, 17 runs (15 atoms, 4×4×4 k-mesh): 12 to 18 s each on 4 vCPUs (AMD EPYC), summing to 4.3 min.", "r²SCAN single point, 36 runs (30 atoms, 32 k-points): 6 to 17 s each on 16 vCPUs (AMD EPYC), summing to 6.6 min.", "r²SCAN DFPT permittivity and Born charges with their ground state (15 atoms, 4×4×4 k-mesh, further k-points of its own for the field's response): 9 s on 16 vCPUs (AMD EPYC).", "phonopy, phonon spectrum and thermal properties from given force constants (15 atoms): 4 s on 4 vCPUs (AMD EPYC).", "phonopy, phonon density of states from given force constants (15 atoms): 2 s on 4 vCPUs (AMD EPYC).", "phonopy, phonon dispersion from given force constants (15 atoms): 2 s on 4 vCPUs (AMD EPYC).", "Together these used 2.1 vCPU-hours."]}}